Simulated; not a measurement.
{"formula": "ScSb", "space_group": "Fm-3m", "property": "surface energy and work function", "of": {"face": "(1 1 1)", "termination": "half a plane of Sc, with Sb at 1.69 Å beneath it as cut"}, "method": {"name": "r²SCAN+rVV10 on a slab", "program": "dft", "known_error": "In our r²SCAN tests, work functions were 0.2 eV too low on average and up to 0.7 (37 faces of 16 crystals), and five elements' mean surface energies within 21% of measurement; compounds' are untested."}, "notes": ["The surface stress is rough: in our test on one face of a metal, it went from 0.8 to 1.9 N/m with the mesh and the thickness.", "The cut leaves half of one plane on each side, and a face that ends in a whole plane can have very different values.", "The cut breaks 20.2 Sc–Sb (2.93 Å) bonds per nm², for the two new faces together.", "The slab is bare and stoichiometric. A learned potential (PET-OMat) chose its cut and starting positions, from which r²SCAN+rVV10 relaxed it. A reconstruction may have been missed, and no other thickness was tried.", "The values leave out spin–orbit coupling."], "structure": {"cell": {"a": 5.859}, "sites": [["Sc", "4a", 0, 0, 0], ["Sb", "4b", 0.5, 0.5, 0.5]], "relaxed_in": "r²SCAN+rVV10", "starting_structure": "a measured one from the Crystallography Open Database", "slab": {"atoms": 20, "thickness_A": 16.9, "surface_cell": {"a": 4.14, "b": 7.18, "gamma": 90.0}}}, "values": {"surface_energy_J_per_m2": 1.58, "work_function_eV": 2.76, "tensile_surface_stress_averaged_over_directions_N_per_m": -0.9, "outer_atoms_move_out_from_slab_middle_A": {"Sc": -0.62}}, "ground_state": {"method": "r²SCAN+rVV10", "program": "dft", "energy_above_hull_meV_per_atom": 0, "magnetic_order": "none"}, "notes_on_the_results": {"notes": ["Another cut of this face gives 1.64 J/m²."]}, "run_times": {"this_property": ["The learned potential PET-OMat, first guess at the structure, which DFT may not use (2 atoms): 8 s on 4 vCPUs (AMD EPYC).", "The learned potential PET-OMat, screening and relaxations of candidate slabs, 3 runs (at most 112 atoms): from 24 s (1 face) to 51 s (7 faces) on 16 vCPUs (AMD EPYC), summing to 1.9 min.", "r²SCAN+rVV10 relaxation in a fixed cell, 5 runs (cell with vacuum): from 8 s (10 atoms, 81 k-points, 3 steps) to 46 s (32 atoms, 35 k-points, 5 steps) on 16 vCPUs (AMD EPYC), summing to 2.4 min.", "r²SCAN+rVV10 single point, 5 runs: from 18 s (2 atoms, 4,508 k-points) to 63 s (4 atoms, 2,240 k-points) on 4 vCPUs (AMD EPYC), summing to 3.4 min.", "r²SCAN+rVV10 single point, 4 runs (cell with vacuum): from 22 s (16 atoms, 140 k-points) to 39 s (32 atoms, 70 k-points) on 16 vCPUs (AMD EPYC), summing to 2.1 min.", "Together these used 1.9 vCPU-hours.", "These runs were for 5 cuts of its faces together."]}}